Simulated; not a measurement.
{"formula": "BiCu3S3", "space_group": "P2_12_12_1", "property": "the electronic and static permittivities, Born charges and optical vibrations at Γ", "method": {"name": "the dielectric response, starting from the crystal as relaxed in revPBE+D3", "program": "our DFT code", "run_in": "revPBE+D3", "as_run": ["Our DFT code calculated the response to a field and the vibrations at Γ by perturbation theory in revPBE+D3, for the relaxed crystal. The k-mesh may be coarse for the vibrations. It wasn't refined further, since a small error in their forces would change the static permittivity by under 4%."], "by_quantity": ["birefringence: revPBE+D3, of the electrons alone, at long wavelengths; in size", "refractive index: revPBE+D3, of the electrons alone, at long wavelengths"], "in_general": "Perturbation theory gives the electronic permittivity and, except in most magnets, the Born charges. Where it can't take the ground state's functional, another stands in. Harmonic vibrations give the ions' part. Against measurements, r²SCAN's electronic permittivity was typically 5% off (HSE06's 2%), at worst 31% high or 66% low, and the top frequency 3%. Across 120 crystals, r²SCAN's static permittivity was typically 4% off below 20, and 21% above. Our DFT code gives the electrons' response and force constants. A repeat uses VASP. Our own scripts take slopes where runs give only forces or Berry phases, impose symmetry and sum rules, find the modes, and apply Gonze and Lee's formulas."}, "notes": ["Our DFT code calculated the response to a field and the vibrations at Γ by perturbation theory in revPBE+D3, for the relaxed crystal. The k-mesh may be coarse for the vibrations. It wasn't refined further, since a small error in their forces would change the static permittivity by under 4%."], "caution": "Some of these results are doubtful; see the notes after them.", "values": {"electronic_permittivity": 19.44, "static_permittivity": 46.4, "refractive_index": 4.409, "birefringence": 0.563, "lowest_optical_vibration_at_Γ_in_cm⁻¹": 29, "highest_vibration_at_Γ_without_the_longitudinal_shift_in_cm⁻¹": 379, "highest_vibration_at_Γ_with_the_longitudinal_shift_in_cm⁻¹": 379}, "structure": {"cell": {"a": 6.128, "b": 7.408, "c": 10.397}, "sites": [["Bi", "4a", 0.1078, 0.1267, 0.256], ["Cu", "4a", -0.004, 0.5533, 0.544], ["Cu", "4a", 0.0105, 0.2195, 0.6181], ["Cu", "4a", 0.0888, 0.3887, 0.9146], ["S", "4a", 0.1293, 0.817, 0.4253], ["S", "4a", 0.1255, 0.8169, 0.074], ["S", "4a", 0.1633, 0.5407, 0.7362]], "relaxed_in": "revPBE+D3", "starting_structure": "a measured one from the Crystallography Open Database"}, "notes_on_the_results": {"notes": ["Electronic permittivity ε∞, with the ions held: 17.74 along a, 22.80 along b and 17.77 along c, with a mean of 19.44. Well below the gap and above the vibrations, the mean gives a refractive index of 4.409, and the birefringence is 0.563. In revPBE+D3, whose gaps are usually too narrow, the least direct gap is only 0.77 eV, and spin–orbit coupling is left out, so the index and the figures that follow from it may be far off.", "Born charges in e, as means over directions, with their range over an element's sites: Bi +5.70, Cu +0.63 to +0.77, S −2.67 to −2.55.", "Static permittivity, with the ions free and the cell held: 27.8 along a, 83.1 along b and 28.2 along c, with a mean of 46.4. Of the 26.9 that the ions add to the mean, 8.14 comes from the vibration at 38 cm⁻¹ (kinetic energy 56% Cu and 39% Bi), 4.73 from that at 87 cm⁻¹ (68% Cu, 19% S and 13% Bi) and 2.89 from that at 191 cm⁻¹ (62% S and 38% Cu). The lowest vibration that adds 0.1 or more is at 34 cm⁻¹ (90% Cu), and adds 0.11. The polar vibrations' mean frequency, weighted by what each adds and taken over inverse squares, is 59 cm⁻¹.", "Optical vibrations at Γ, without the longitudinal shift, run from 29 to 379 cm⁻¹, and number 81. The lowest one's kinetic energy is 57% Bi and 40% Cu, and the highest one's 74% S and 26% Cu. With the field that a long polar wave brings, the polar vibrations reach 372 cm⁻¹ at most, so the highest frequency is still the 379 of one that isn't polar."], "on_the_method": {"caveats": ["In revPBE+D3, whose gaps are usually too narrow, the least direct gap is only 0.77 eV, and spin–orbit coupling is left out, so the index and the figures that follow from it may be far off."]}}, "run_times": {"this_calculation": ["Our DFT code, revPBE+D3 DFPT Γ-point phonons, permittivity and Born charges with their ground state (28 atoms, 90 k-points, 90-point k-mesh for the density and further k-points of its own for the field's response): 14 min on 16 vCPUs (Intel Xeon)."]}}